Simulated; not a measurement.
{"formula": "Hf6As2S", "space_group": "C2/m", "property": "optical response and colour of a metal", "method": {"name": "r²SCAN", "program": "dft", "known_error": "In our tests on 21 metals, its reflectance near 633 nm missed the measured one by 4 percentage points in the median, but by 19 to 28 in copper, TiN and AuAl₂, and in an earlier test by 38 in VN."}, "notes": ["The spectrum is that of independent particles, without local fields or spin–orbit coupling. The free electrons' damping isn't calculated, but taken as 0.1 eV. The transitions between bands are smeared by 0.1 eV, and their lifetimes, which would smooth peaks and dips, are left out.", "A reflectance is a flat surface's at normal incidence, and the colour is that of its mirror reflection in daylight. They and ε are means over polarisations. The film is free-standing and has that mean ε, and the sunlight is AM1.5G. The sphere is far smaller than the wavelength, and a value for a range is a mean over photon energy.", "The lowest plasmon is taken as the first energy at which ε₁ rises through zero with an ε₂ under 2, or under 5 if that zero is sharp. The strongest peak of energy loss can lie far higher. Over 8 eV ε₁ often grazes zero, so the plasmon can be many eV wide, and another zero could have counted. Its energy hasn't been tested against measurement."], "values": {"unscreened_plasma_energy_of_free_electrons_eV": 3.02, "least_unscreened_plasma_energy_over_polarisations_eV": 2.82, "polarisation_of_plasmon_and_onset": "in the direction in which the crystal conducts best", "lowest_plasmon_eV": 19.55, "interband_onset_eV": null, "reflectance_percent": {"450 nm": 48, "550 nm": 50, "633 nm": 52, "650 nm": 52}, "permittivity_at_633_nm": {"ε1": 2.9, "ε2": 20}, "interband_ε2": {"0.5 eV": 47, "0.75 eV": 41, "1 eV": 32, "1.25 eV": 28, "1.5 eV": 24, "2 eV": 20, "3 eV": 14, "5 eV": 9.2}, "colour_CIELAB": {"L*": 76, "a*": 0, "b*": 2, "C*": 2}, "sunlight_absorbed_by_an_opaque_piece_percent": 46, "daylight_through_a_10_nm_film_percent": 24, "width_of_hyperbolic_range_eV": 0.0, "absorption_of_a_small_sphere_in_water_um2_per_um3": {"400 to 700 nm": 14, "700 to 1350 nm": 5.1}, "mean_interband_ε2_from_800_to_2500_nm": 34}, "structure": {"cell": {"a": 11.488, "b": 3.555, "c": 8.485, "beta": 90.49}, "sites": [["Hf", "4i", 0.0556, 0, 0.7154], ["Hf", "4i", 0.3526, 0, 0.9422], ["Hf", "4i", 0.358, 0, 0.5618], ["As", "4i", 0.2619, 0, 0.2526], ["S", "2a", 0, 0, 0]], "relaxed_in": "r²SCAN", "starting_structure": "a calculated one from the Alexandria database"}, "ground_state": {"method": "r²SCAN", "program": "dft", "energy_above_hull_meV_per_atom": 66, "magnetic_order": "none"}, "notes_on_the_results": {"notes": ["The free electrons' plasma energy is 3.02 eV (3.3 along b, 2.9 at 14° from a and 2.8 at 13° from c). The plasmon is given for light polarised in the direction in which the crystal conducts best. That polarisation's ε₁ first rises through zero at 0.96 eV, but with an ε₂ of 33 that is too damped to count as a plasmon. The lowest zero that is sharp, or has little loss, is the plasmon at 19.55 eV.", "For light polarised in the direction in which the crystal conducts best, the ε₂ of the transitions between bands is already over 1 at 0.3 eV, the lowest energy that is looked at, so no onset is given. A clear window, in which it stays under 1 just above the plasmon, is looked for only where the plasmon lies under 5 eV.", "At 633 nm, depending on the polarisation, the reflectance runs from 49 to 54%, a contrast of 5 points.", "The absorption of a small sphere of it in water has no strong, clear peak between 0.5 and 5 eV, but rises to 44 μm² per μm³ by 5 eV. The sphere's plasmon needs ε₁ near −3.5 and a small ε₂.", "From 5.61 eV to 6.40 eV, ε₁ is negative for one polarisation and positive for another, and that is the widest of several such stretches. But to count as hyperbolic it has to be larger in size than ε₂ in both, and no such range is 0.05 eV wide. Within that stretch it comes nearest at 5.70 eV, where ε is −0.86 + 11i nearly perpendicular to the bc plane and 0.71 + 9.1i along b."]}, "run_times": {"this_property": ["r²SCAN single point with independent-particle optics (9 atoms, 400 k-points, 178 bands, k·p interpolation between the k-points): 66 s on 16 vCPUs (AMD EPYC)."]}}